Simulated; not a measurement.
{"molecule": "Ga(OH)(Me-amd)2", "what": "The cross section and rate for the ionisation of bis(N,N'-dimethylacetamidinato)(hydroxo)gallium by electrons, with its polarisability, in the gas", "formula": "C8H19GaN4O", "ligands": {"OH": "hydroxo", "Me-amd": "N,N'-dimethylacetamidinato"}, "about": "Each species is calculated as one molecule in vacuum, in its lowest form found. Molecules are chosen to fill series, and some have never been made.", "series": ["The ions of M(OH)(Me-amd)2, in the gas", "The ions of Ga(OH)X2, in the gas"], "method": {"structure": "The lowest form found of the neutral, a singlet, from starts that the learned potential OrbMol-v2 proposed. It was relaxed in ωB97X-D3(BJ), in PySCF.", "cross_section": "The binary-encounter-Bethe (BEB) model of Kim and Rudd (Phys. Rev. A 50, 3954), a formula with no fitted constant, on the binding and kinetic energies of Hartree–Fock orbitals from PySCF 2.15.1. Those are in def2-TZVP. The level with the largest share (100%) of the orbital that ωB97X-D3(BJ)'s ion lacks is moved to ωB97M-V's vertical ionisation energy, as is any that lies above that, and the others keep Hartree–Fock's energies, which are often too deep. The rates depend strongly on those levels, so they're rougher than the peak. It's the total over all the ions that a collision gives, but leaves out excitation followed by autoionisation. Orbitals of like energies are listed together. Atoms beyond Ne have that basis uncontracted, and SBKJC core potentials, after Huo and Kim (Chem. Phys. Lett. 319, 576). Ionisation from those cores is left out.", "on_G₀W₀'s_levels": "The same sum, on ωB97X-D3(BJ)'s orbitals in that basis, with their binding energies from PySCF's G₀W₀ (density-fitted, by analytic continuation), and with no level moved. Each estimates a band of the photoelectron spectrum, without spin–orbit coupling, though beyond about 20 eV a real band often breaks up into satellites. Levels that DFT puts deeper than 40 eV only keep DFT's energies, and are marked so. A level's make-up is Löwdin's, in the free atoms' orbitals.", "dipole_and_polarisability": "ωB97M-V without its VV10 term, in PySCF, with all electrons in x2c-TZVPPall and diffuse functions. The polarisability is the electronic part alone, from the dipole in small static fields."}, "checks_against_measurements": ["On 13 measured peak cross sections of main-group molecules (etchants, CO2 and halides of Si, Ga, Ge and Sn), BEB on Hartree–Fock's levels is off by a mean of 1.54 Å² (20.6%), and it misses the limits that were set beforehand (20% in values, 50% in their differences, and 85% of those with the right sign). Its mean signed error is -9.8%, and its largest is 3.71 Å². Its differences between related molecules are 38% off, and 10 of the 11 that are clearly not zero have the right sign. On those 13, BEB on G₀W₀'s levels is off by 22.7%, and misses the limits too. On 7 more (alcohols, oxides of nitrogen and C2H2), which are too few to judge, the two are off by 12.5% and 20.6%, or 16.1% and 19.5% with a rough value for SiMe4.", "The rates, and the cross sections away from the peak, aren't checked.", "On 240 measured photoelectron bands up to 20 eV, of 50 small closed-shell molecules with no metal (matched in order), G₀W₀ is off by a mean of 0.24 eV (1.6%) and at most 1.0 eV, which passes the limit of 3% that was set beforehand. On 58 measured first bands of closed shells, many with heavy atoms, G₀W₀ is off by a mean of 0.15 eV (1.3%) and at most 0.5 eV, which passes the limit of 3% that was set beforehand. Radicals' aren't checked.", "On 16 measured polarisabilities (of hydrides, halides, three metallocenes and OsO4), ωB97M-V is off by a mean of 0.31 Å³ (3.6%), which passes the limit of 6% that was set beforehand, as do its trends. It had no case like this one, so this counts as unchecked."], "vertical_ionisation_energy_eV": {"ωB97M-V": 7.47, "PBE0-D3(BJ)": 7.15, "r²SCAN-D4": 6.88, "B2GP-PLYP-D3(BJ)": 7.54}, "Hartree–Fock_orbitals_[binding_eV,kinetic_eV,electrons]": [[8.6, 45.0, 4, "moved to the ionisation energy"], [11.0, 55.1, 4], [11.5, 56.6, 2], [11.7, 52.4, 2], [12.2, 40.0, 2], [12.8, 37.0, 4], [13.5, 43.9, 2], [14.5, 38.0, 4], [15.0, 32.7, 4], [15.3, 28.4, 6], [15.5, 32.1, 2], [15.7, 27.6, 4], [16.0, 46.7, 2], [17.0, 26.8, 4], [17.7, 34.5, 6], [18.0, 37.5, 2], [19.2, 42.6, 2], [19.7, 39.0, 2], [23.8, 43.1, 4], [26.0, 40.8, 4], [27.2, 39.1, 4], [30.4, 238.3, 2], [30.4, 313.2, 6], [30.5, 345.4, 2], [31.4, 113.1, 2], [31.6, 167.8, 2], [33.8, 97.5, 2], [34.5, 53.1, 4], [121.7, 166.6, 6], [177.6, 88.4, 2], [306.5, 436.0, 16], [422.4, 601.8, 8], [557.2, 794.5, 2]], "BEB_cross_section_Å²": {"8 eV": 0.219, "10 eV": 1.08, "12 eV": 2.05, "15 eV": 4.46, "20 eV": 10.9, "30 eV": 21.0, "50 eV": 30.2, "70 eV": 32.5, "100 eV": 32.2, "200 eV": 26.2, "500 eV": 15.8, "1000 eV": 9.74}, "its_peak": {"eV": 80, "Å²": 32.7}, "BEB_rate_coefficient_for_Maxwellian_electrons_m³_per_s": {"kT = 2 eV": {"value": 1.3e-15, "with_the_methods'_highest_and_lowest_ionisation_energies": [1.2e-15, 1.8e-15]}, "kT = 3 eV": {"value": 7.7e-15, "with_the_methods'_highest_and_lowest_ionisation_energies": [7.5e-15, 9.5e-15]}, "kT = 5 eV": {"value": 4.3e-14, "with_the_methods'_highest_and_lowest_ionisation_energies": [4.3e-14, 4.8e-14]}, "kT = 10 eV": {"value": 2.2e-13, "with_the_methods'_highest_and_lowest_ionisation_energies": [2.1e-13, 2.3e-13]}}, "on_G₀W₀'s_levels": {"G₀W₀_levels_[binding_eV,kinetic_eV,electrons,make-up]": [[7.8, 47.2, 4, "85% N 2p"], [9.6, 63.7, 4, "54% O 2p, 29% N 2p"], [10.0, 53.6, 2, "50% N 2p"], [10.4, 55.5, 2, "34% O 2p, 33% N 2p"], [11.1, 43.8, 2, "44% N 2p, 24% C 2p"], [11.6, 36.9, 2, "35% N 2p, 34% C 2p"], [11.7, 36.5, 2, "38% C 2p, 31% N 2p"], [12.3, 43.0, 2, "27% C 2p, 20% O 2p"], [13.5, 39.0, 4, "52% C 2p, 22% H 1s"], [14.0, 34.0, 4, "52% C 2p, 32% H 1s"], [14.3, 29.9, 6, "56% C 2p, 33% H 1s"], [14.4, 35.5, 2, "46% C 2p, 28% H 1s"], [14.6, 28.3, 2, "53% C 2p, 30% H 1s"], [14.6, 31.7, 2, "50% C 2p, 27% H 1s"], [14.7, 40.3, 2, "39% C 2p, 24% O 2p"], [15.5, 27.6, 4, "56% C 2p"], [16.1, 35.1, 6, "49% C 2p, 25% N 2p"], [16.4, 39.7, 2, "40% C 2p, 30% N 2p"], [17.1, 43.8, 2, "38% C 2p"], [17.5, 38.9, 2, "29% C 2p, 25% N 2p"], [21.0, 47.6, 4, "30% C 2s, 30% H 1s"], [22.9, 76.7, 4, "35% C 2s, 23% H 1s"], [23.8, 86.5, 2, "43% C 2s, 22% H 1s"], [24.0, 178.0, 2, "43% Ga 3d, 27% C 2s"], [24.2, 206.9, 2, "53% Ga 3d, 22% C 2s"], [24.6, 282.5, 2, "78% Ga 3d"], [24.6, 320.1, 6, "90% Ga 3d"], [26.4, 56.0, 4, "43% N 2s, 24% C 2p"], [28.7, 82.2, 2, "69% O 2s"], [29.0, 50.9, 4, "40% N 2s, 32% C 2s"], [103.8, 165.4, 6, "100% Ga 3p", "DFT's"], [154.7, 87.8, 2, "99% Ga 3s", "DFT's"], [280.3, 435.5, 16, "99% C 1s", "DFT's"], [391.3, 601.3, 8, "100% N 1s", "DFT's"], [520.9, 793.9, 2, "100% O 1s", "DFT's"]], "BEB_cross_section_Å²": {"8 eV": 0.0778, "10 eV": 0.897, "12 eV": 2.43, "15 eV": 5.78, "20 eV": 13.6, "30 eV": 25.0, "50 eV": 34.6, "70 eV": 36.9, "100 eV": 36.2, "200 eV": 29.3, "500 eV": 17.7, "1000 eV": 10.9}, "its_peak": {"eV": 76, "Å²": 37.0}, "BEB_rate_coefficient_for_Maxwellian_electrons_m³_per_s": {"kT = 2 eV": 1.4e-15, "kT = 3 eV": 9e-15, "kT = 5 eV": 5.2e-14, "kT = 10 eV": 2.6e-13}, "agreement": "Its first level, at 7.74 eV, is 4% above ωB97M-V's vertical ionisation energy. Its peak is 13% above that on Hartree–Fock's levels, and its rate at kT = 3 eV is 17% above theirs."}, "in_ωB97M-V": {"dipole_moment_D": 4.03, "mean_polarisability_Å³": 24.1}, "atoms_in_ωB97X-D3(BJ)_Å": "Ga 0.000 0.000 0.000; O 1.394 -0.546 -1.030; H 2.231 -0.316 -0.615; C -2.205 -1.944 -1.646; N -1.630 -0.762 -1.050; C -2.076 0.461 -1.239; C -3.307 0.844 -2.009; N -1.283 1.360 -0.655; C -1.541 2.776 -0.624; H -2.253 -1.886 -2.748; H -3.222 -2.160 -1.269; H -1.571 -2.807 -1.397; H -3.836 -0.031 -2.404; H -3.992 1.411 -1.360; H -3.032 1.503 -2.848; H -0.754 3.263 -0.029; H -2.511 3.024 -0.152; H -1.528 3.235 -1.630; C 1.751 2.224 1.962; N 0.944 1.088 1.583; C 0.446 0.221 2.437; C 0.619 0.248 3.929; N -0.271 -0.720 1.819; C -0.956 -1.795 2.490; H 2.655 1.940 2.532; H 1.190 2.964 2.564; H 2.091 2.736 1.050; H -0.360 0.386 4.414; H 1.022 -0.715 4.279; H 1.289 1.053 4.254; H -1.663 -1.435 3.261; H -0.263 -2.508 2.974; H -1.541 -2.356 1.746", "run_times": ["ωB97X-D3(BJ) relaxations of a neutral species, with its vibrations, and its single points in four functionals and with spin–orbit coupling, and its ions at that structure, its Hartree–Fock orbitals and its dipole in small fields, in PySCF (33 atoms): 3,737 s on 16 vCPUs (AMD EPYC).", "ωB97X-D3(BJ) single points of a neutral and its cation, with the neutral's Hartree–Fock orbitals and G0W0 levels, in PySCF (33 atoms): 989 s on 32 vCPUs (Intel Xeon)."]}